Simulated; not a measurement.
{"formula": "Mg2Rh4AlSn", "space_group": "P4/mmm", "property": "Mössbauer parameters", "of": {"nucleus": "119Sn"}, "method": {"name": "r²SCAN", "program": "dft", "known_error": "In our tests its isomer shifts missed 27 measured ones by 0.12 mm/s on average, and its splittings were typically a quarter off, and too large for tin(II)."}, "notes": ["The parameters are for atoms at rest. Velocities are for the γ ray of 23.87 keV. The splitting has the sign of eQVzz, for the excited level's tabulated quadrupole moment Q of −132 mb (Stone, IAEA, INDC(NDS)-0833, 2021).", "The isomer shift is against CaSnO₃ or SnO₂, from the density at the nucleus by a straight line that is fitted to the measured shifts of 27 sites. How well it ranks similar crystals hasn't been tested.", "Spin–orbit coupling is left out, which can move the gradients at and beside Sn. In our tests it moved some heavy elements' by next to nothing, and Bi's in Bi₂Se₃ by over half."], "structure": {"cell": {"a": 4.354, "c": 6.176}, "sites": [["Mg", "1a", 0, 0, 0], ["Mg", "1d", 0.5, 0.5, 0.5], ["Rh", "4i", 0, 0.5, 0.2585], ["Al", "1b", 0, 0, 0.5], ["Sn", "1c", 0.5, 0.5, 0]], "relaxed_in": "r²SCAN", "starting_structure": "a guess, made by putting other elements into a known structure and scaling its cell"}, "values": {"sites": {"Sn": {"isomer_shift_mm_per_s": 1.25, "quadrupole_splitting_mm_per_s": -0.09, "Vzz_1e21_V_per_m2": 1.08, "asymmetry": 0, "Vzz_axis": "along c"}}}, "ground_state": {"method": "r²SCAN", "program": "dft", "energy_above_hull_meV_per_atom": 4, "magnetic_order": "none"}, "notes_on_the_results": {"notes": ["By Löwdin's projections, Sn's valence shell holds 1.35 s and 2.99 p electrons, of which the p orbital along the axis of Vzz holds 0.97 electrons, and the two across it 1.01 each on average. These counts move charge from anions to cations, so they compare only between sites with like neighbours, and to about 0.03 electron. In our tests an imbalance of under 0.2 electron followed the gradient poorly. In a few test crystals an s electron was worth about +3.6 mm/s of shift, and a p electron −0.4."]}, "run_times": {"this_property": ["r²SCAN single point with electric field gradients (8 atoms, 3,380 k-points): 11 s on 16 vCPUs (AMD EPYC).", "r²SCAN single point with electric field gradients (8 atoms, 1,694 k-points): 25 s on 4 vCPUs (AMD EPYC).", "r²SCAN single point (8 atoms, 720 k-points): 14 s on 4 vCPUs (AMD EPYC).", "Together these used 5.5 vCPU-minutes."]}}